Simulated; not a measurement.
{"formula": "Sc3HfZr4", "space_group": "Pmn2_1", "property": "orbital make-up of the electronic states", "method": {"name": "r²SCAN, with Löwdin's projections of the states", "program": "our DFT code", "known_error": "In our tests on 61 crystals, our DFT code and VASP agreed within 0.05 eV on a centre and 1 point on a share nine times in ten, but another choice of orbitals often changes a share by 10 to 60% of itself, and typically moves a centre by 0.1 eV, or by 0.3 for an early metal's d and 0.7 for a metal's p."}, "notes": ["Our DFT code projects the states on free atoms' orbitals, made orthogonal by Löwdin's method, and our own script averages over energy, so counts and shares are approximate.", "A shell's centre is the mean energy of the middle 80% of its filled states, over all its element's atoms, and its marks are the means around their 10% and 90% points. Its count includes its share of the bonds, so a formally empty shell has one too.", "Energies are from the Fermi level, and states are counted down to −17 eV. A shell may have gaps between its marks, so its centre is a mean and needn't be a level. Weight in a distant band can pull a mark far out, and the centre too.", "Densities of states are of both spins, and are converged to about 5%, except beside narrow peaks and in dips. Those at the Fermi level are averaged over about 0.1 eV, so beside a steep edge they take in its tail.", "The rest of the states lies in shells that aren't named, such as most elements' outer s, or in no orbital, as between the atoms. Most metals' empty p shells aren't projected on, so their neighbours' counts and shares take in part of that weight.", "The d shell of Sc is wide enough to take in part of the neighbours' states, so its weight in the filled states and at the Fermi level can be too high.", "These states are calculated without spin–orbit coupling, which would split Hf 5d."], "structure": {"cell": {"a": 10.202, "b": 6.576, "c": 5.635}, "sites": [["Sc", "2a", 0, 0.1246, 0], ["Sc", "4b", 0.2488, 0.1263, 0.3452], ["Hf", "2a", 0, 0.8646, 0.5037], ["Zr", "2a", 0, 0.378, 0.5062], ["Zr", "2a", 0, 0.624, 0.0122], ["Zr", "4b", 0.2501, 0.6207, 0.3402]], "relaxed_in": "r²SCAN", "starting_structure": "a calculated one from the Alexandria database"}, "values": {"filled_shells": {"Sc 3d": {"electrons_per_atom": 1.8, "centre_eV": -1.02, "lower_mark_eV": -2.3, "upper_mark_eV": -0.2}, "Hf 5d": {"electrons_per_atom": 3.1, "centre_eV": -1.17, "lower_mark_eV": -2.4, "upper_mark_eV": -0.3}, "Zr 4d": {"electrons_per_atom": 3.2, "centre_eV": -1.25, "lower_mark_eV": -2.5, "upper_mark_eV": -0.3}}, "states_at_the_fermi_level_per_eV_per_atom": 1.07, "mean_states_per_eV_per_atom_in_ranges_from_the_fermi_level": {"−1.5 to 0 eV": 1.27, "−0.3 to 0 eV": 1.28, "0 to 0.3 eV": 0.78, "0 to 1.5 eV": 1.34}, "shares_at_the_fermi_level_percent": {"Zr 4d": 47, "Sc 3d": 32, "Hf 5d": 10, "the rest": 12}, "states_at_the_fermi_level_per_eV_per_atom_of_its_element": {"Sc 3d": 0.93, "Hf 5d": 0.82, "Zr 4d": 1.0}}, "ground_state": {"method": "r²SCAN", "program": "our DFT code", "energy_above_hull_meV_per_atom": 33, "magnetic_order": "none"}, "notes_on_the_results": {"notes": ["Within 1.5 eV of the Fermi level the density of states, per eV and atom and averaged over about 0.1 eV, is highest (1.95) at the upper end of that range. Within 1.5 eV of the Fermi level it is lowest (0.67) at +0.25 eV."]}, "run_times": {"this_property": ["Our DFT code, r²SCAN single point with density of states (16 atoms, 168 k-points, 840-point k-mesh for the density of states): 1.7 min on 16 vCPUs (AMD EPYC)."]}}